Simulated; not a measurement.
{"formula": "LaBO3", "space_group": "P2_1/m", "property": "point defect", "of": {"defect": "Tm on La's site"}, "method": {"name": "r²SCAN supercell at one k-point, searched from several starting structures in PBEsol, relaxed in VASP, given its energies by single points in our DFT code, corrected for its size, and set against HSE06's band edges, with the 4f electrons of Tm held in the core, as many as Tm³⁺ has", "program": "VASP 6.6.1 for the supercells' structures, with our DFT code for their energies, our DFT code for the band edges and the permittivity, and pydefect 0.10.1 for the correction", "known_error": "This sort of defect wasn't checked systematically, but donors' levels deeper than 0.1 eV were 0.4 eV from measured ones on average, and anion vacancies' 0.6 eV; any level at which the 4f shell of Tm gains or loses an electron is missing, and so is any charge that needs one, and localised holes were up to 0.8 eV too deep; formation energies were 0.5 eV off for Schottky and Frenkel pairs, nearly all in halides, and a like calculation of neutral oxygen vacancies was 0.8 eV off. All those tests but the oxygen vacancies' had VASP's energies for the supercells, and not our DFT code's. The cells weren't relaxed again in our DFT code, which would usually change the energies only slightly. A capture's relaxation and emission peak are more sensitive to that."}, "notes": ["Charges from +2 to −2 were calculated, in a supercell of 60 atoms whose images lie 10.0 Å apart. There, at one mean-value k-point, away from Γ, VASP relaxed 19 defect structures with PBEsol, and then, with r²SCAN, the best at each charge that the defect held. A relaxation stops, often at its first step in the second functional, once it is predicted to gain under 4 meV more in the first or 8 meV in the second, and that gain is counted. One that runs out of steps may have up to 50 meV left. The size correction (after Kumagai and Oba) uses a static permittivity of 11.9 to 17.5 by axis.", "The remaining notes are on the crystal's structure and ground state.", "A real form can lie above another if it is made at high pressure or temperature. DFT can also misrank two forms, as r²SCAN puts rutile above anatase, and hcp Co above bcc.", "The gap in r²SCAN is typically 20 to 30% too narrow, by our tests."], "caution": "Some of these results are doubtful; see the notes after them.", "structure": {"cell": {"a": 4.188, "b": 5.09, "c": 6.339, "beta": 107.87}, "sites": [["La", "2e", 0.12, 0.25, 0.2756], ["B", "2e", 0.4974, 0.25, 0.753], ["O", "2e", 0.8264, 0.25, 0.8836], ["O", "4f", 0.3421, 0.0173, 0.6721]], "relaxed_in": "r²SCAN", "starting_structure": "a measured one from the Crystallography Open Database"}, "values": {"host_band_gap_eV": 6.25, "stable_charges": [1, 0, -2], "further_charges_may_be_stable": true, "transition_levels": [{"charges": "+1/0", "above_valence_band_eV": 0.87, "below_conduction_band_eV": 5.38, "kind": "hole localised at the defect"}, {"charges": "0/-2", "above_valence_band_eV": 5.58, "below_conduction_band_eV": 0.67}], "formation_energy_with_fermi_level_at_valence_band_top_eV": {"+1": -0.15, "0": 0.72, "-2": 11.88}, "formation_energy_with_fermi_level_in_mid_gap_eV": 0.72, "growth_for_these_energies": {"favours_the_defect": "most", "chemical_potentials_from_elements_at_0_K_eV": {"Tm": -3.19, "La": -2.66}, "in_equilibrium_with": ["solid TmBO₃ (structure by analogy)"]}, "unpaired_electrons_outside_4f_shells": {"+1": 1, "0": 0, "-2": 0}, "capture_of_a_carrier": {"charge_before": 1, "captures": "electron", "zero_phonon_line_eV": 5.39, "relaxation_energy_eV": 1.31, "mean_phonon_energy_meV": 67, "huang_rhys_factor": null, "classical_barrier_to_nonradiative_capture_eV": 3.18, "emission_peak_if_radiative_eV": 4.08, "emission_width_at_300_K_eV": 0.75}}, "ground_state": {"method": "r²SCAN", "program": "our DFT code", "energy_above_hull_meV_per_atom": 16, "magnetic_order": "none"}, "notes_on_the_results": {"notes": ["Aligned by the mean electrostatic potential, HSE06's valence-band top lies 0.76 eV below r²SCAN's, and its conduction-band bottom 0.71 eV above r²SCAN's, whose gap is 4.78 eV with the supercell's settings. Unless it is said below, a deep level stays put while those edges move, so its depth changes by that edge's shift.", "The formation energies and levels are from single points in our DFT code with r²SCAN, at the same k-point, on the structures that VASP relaxed: the perfect cell's and the defect's at charges of +2, +1, 0 and −2, and also as the trapped hole distorts it. The elements' energies are our DFT code's too, as the chemical potentials are. The structures, the spins, the orbitals that decide which states count and the relaxation that follows a capture are VASP's. So are r²SCAN's own gap and band edges above, and the energy by which the perfect crystal traps a carrier, which therefore compares only roughly with the energies here. Our DFT code holds the 4f electrons of Tm in the core too, with an f projector that was set by agreement with VASP.", "At the level (+1/0) the hole is localised on a single O (one with 1 B, 2 La and 1 Tm neighbours). Its energy is taken from the orbital that it empties, in the distorted cell with that orbital filled, since r²SCAN would spread it out, and moves with the valence-band top from r²SCAN to HSE06. The level (0/−2) is where those two charges cross, but the charge −1 may be stable between them, since its hole might trap itself in so polar a crystal, and no distortion that would trap it was calculated. The charge of 0 may not be stable at all, since the state at a charge of −1 may lie lower.", "At a charge of 0, it has 7 O at 2.22 to 2.48 Å, where La had 9 O at 2.41 to 2.77 Å (of which 2 O are now 3.33 to 3.41 Å away). At a charge of −2, it has 8 O at 2.20 to 2.84 Å, where La had 9 O at 2.41 to 2.77 Å (of which 1 O is now 3.36 Å away). At a charge of +1 the defect has the localised hole. 62% of its orbital is on one O, with 26% in all on two more O nearby. The first O's bond to B, of 1.37 Å, lengthens by 0.02 Å, its 2 bonds to La, of 2.44 to 2.68 Å, change by between −0.11 and +0.10 Å, and its bond to Tm, of 2.46 Å, lengthens by 0.88 Å. The O moves 0.67 Å relative to those neighbours.", "At a charge of +1 the defect can capture an electron from the conduction-band bottom, which frees 5.39 eV. The atoms then move, by 10.1 amu^½ Å in mass-weighted distance, and give 1.31 eV to phonons, so the emission peaks at 4.08 eV. Of that relaxation, 0.41 eV is the correction for the cell's size, mostly for the ions' polarisation beyond it. The motion and its forces are only those within the cell. By the forces that set off that motion, the phonons' mean energy is 67 meV, and so the Huang–Rhys factor is 19. That makes the band 0.70 eV wide at half its height in the cold, and 0.75 eV at 300 K. The two states' parabolas cross 3.2 eV up, which is the classical barrier to capture without light. Any error in HSE06's gap passes into these energies. Stiff modes rule the phonons' mean energy, and far softer ones the atoms' motion, so that Huang–Rhys factor can't be trusted. This isn't the light of a transition within Tm's own d or f shells, which wasn't calculated. In our tests in GaN, this method's emission peaks were 0.15 to 0.9 eV too low.", "The 4f electrons of Tm are held in the core, so any band edge, level or trapping that they would bring is left out. Much of the conduction-band bottom lies on La, whose 4f levels r²SCAN misplaces, so the defect's levels are less sure than usual.", "These further numbers aren't settled. With a calculated band mass of 1.5 free-electron masses, a hydrogen-like model would bind the hole at a charge of −1 by roughly 0.42 eV, though it doesn't hold for so tight an orbit.", "By this method a hole also traps itself in the perfect crystal, by 0.56 eV, so no more than the rest of its depth binds it to the defect.", "O₂ is taken as no richer than at 1000 K and 1 bar, and all else is at 0 K. With the Fermi level less than 0.15 eV above the valence-band top, or less than 0.31 eV below the conduction-band bottom, its energy is below zero, so it would form until it had pushed the Fermi level back.", "The level (0/−2) lies inside r²SCAN's own conduction band, and would leave the gap if it moved with that edge to HSE06's. An electron that might trap itself beside it wasn't sought. Only the nearest neighbours are listed, so longer bonds may be left out. HSE06 often makes so wide a gap too narrow, by a few tenths of an eV or, in the widest, by over 2 eV, so levels may lie further from one edge or both than is given, and one just inside the true gap may be missed. The edges' error also passes into the formation energies of charged states, and of those with a shallow or localised carrier.", "The remaining notes are on the crystal's structure and ground state.", "The crystal lies 16 meV per atom above another structure of this formula, a measured one (COD 2208746) in space group Pnma."]}, "run_times": {"this_property": ["Our DFT code, r²SCAN single point (10 atoms, 72 k-points): 7 s on 4 vCPUs (AMD EPYC).", "Our DFT code, HSE06 single point with band energies (10 atoms, 40 k-points, bands at 3 k-points): 35 s on 16 vCPUs (AMD EPYC).", "Our DFT code, r²SCAN single point with band energies (10 atoms, 144 k-points, bands at 4 k-points): 9 s on 4 vCPUs (AMD EPYC).", "Our DFT code, r²SCAN DFPT Γ-point phonons, permittivity and Born charges with their ground state (10 atoms, 72 k-points, further k-points of its own for the field's response): 13 s on 16 vCPUs (AMD EPYC).", "pydefect, finite-size charge corrections, 39 runs: 1 to 4 s each on 4 vCPUs, summing to 96 s.", "Our DFT code, r²SCAN single point, 5 runs (60 atoms, 1 k-point): from 8 s to 16 s (spin-polarised, charged cell) on 16 vCPUs (Intel Xeon), summing to 52 s.", "Our DFT code, r²SCAN single point (60 atoms, 1 k-point): 25 s on 4 vCPUs (Intel Xeon).", "Our DFT code, r²SCAN single point with band energies (10 atoms, 144 k-points, bands at 16 k-points): 12 s on 4 vCPUs (Intel Xeon).", "Its runs, timed or not, include those on the perfect crystal, and any on an element, but not those behind its hull of competing phases."]}}